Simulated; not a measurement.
{"formula": "LiHSO4", "space_group": "P2_1/c", "property": "Bader charges", "method": {"name": "r²SCAN+rVV10, with Bader's analysis of the density", "program": "our DFT code", "known_error": "In our tests on over 100 crystals, our DFT code's and VASP's mean charges of an element differed by 0.01 e in the median, and by about 0.3 e at most, in perchlorates, where our DFT code's match a calculation with all the electrons."}, "notes": ["Sites are numbered by element in the order of the structure's list, and are given only where an element's atoms differ by 0.05 e or more.", "A Bader charge is not an oxidation state: in a salt it's usually smaller, and in an alloy it also counts how the atoms share the space.", "Our own script averages the atoms' charges, and gives any maximum of the density on a bond between two like atoms of a non-metal or metalloid to those atoms.", "The remaining notes are on the crystal's structure and ground state.", "The gap in r²SCAN+rVV10 is typically 20 to 30% too narrow, by our tests."], "values": {"mean_charges_e": {"Li": 0.91, "H": 0.66, "S": 4.1, "O": -1.42}, "charges_of_unlike_sites_e": {"O1": -1.46, "O2": -1.44, "O3": -1.44, "O4": -1.33}, "mean_basin_volumes_Å3": {"Li": 3.2, "H": 1.4, "S": 3.5, "O": 16.9}}, "structure": {"cell": {"a": 4.928, "b": 7.199, "c": 8.564, "beta": 92.77}, "sites": [["Li", "4e", 0.0128, 0.1978, 0.0047], ["H", "4e", 0.3426, 0.6165, 0.2684], ["S", "4e", 0.2901, 0.5164, 0.7887], ["O", "4e", 0.1793, 0.5083, 0.6265], ["O", "4e", 0.1937, 0.1336, 0.3825], ["O", "4e", 0.2506, 0.7001, 0.8582], ["O", "4e", 0.3955, 0.0024, 0.7165]], "relaxed_in": "r²SCAN+rVV10", "starting_structure": "a calculated one from the Materials Project"}, "ground_state": {"method": "r²SCAN+rVV10", "program": "our DFT code", "energy_above_hull_meV_per_atom": 0, "magnetic_order": "none"}, "run_times": {"this_property": ["Our DFT code, r²SCAN+rVV10 single point with Bader charges (28 atoms, 144 k-points): 17 s on 16 vCPUs (AMD EPYC)."]}}